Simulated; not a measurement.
{"formula": "NaGaO2", "space_group": "Pna2_1", "property": "point defect", "of": {"defect": "Ga on Na's site"}, "method": {"name": "r²SCAN supercell at one k-point, searched from several starting structures in PBEsol, corrected for its size, and set against HSE06's band edges", "program": "VASP 6.6.1, with our DFT code for the band edges and the permittivity, and pydefect 0.10.1 for the correction"}, "notes": ["Charges from +2 to 0 were calculated, in a supercell of 64 atoms whose images lie 10.5 Å apart. There, at one mean-value k-point, away from Γ, VASP relaxed eleven defect structures with PBEsol, and then, with r²SCAN, the best at each charge that the defect held. A relaxation stops, often at its first step in the second functional, once it is predicted to gain under 4 meV more in the first or 8 meV in the second, and that gain is counted. One that runs out of steps may have up to 50 meV left. The size correction (after Kumagai and Oba) uses a static permittivity of 5.3 to 6.8 by axis.", "The remaining notes are on the crystal's structure and ground state.", "The gap in r²SCAN is typically 20 to 30% too narrow, by our tests."], "caution": "Some of these results are doubtful; see the notes after them.", "structure": {"cell": {"a": 5.516, "b": 7.189, "c": 5.284}, "sites": [["Na", "4a", 0.0673, 0.1225, 0], ["Ga", "4a", 0.0639, 0.6262, 0.0159], ["O", "4a", 0.0398, 0.5888, 0.3617], ["O", "4a", 0.1124, 0.1632, 0.4353]], "relaxed_in": "r²SCAN", "starting_structure": "a measured one from the Crystallography Open Database"}, "values": {"host_band_gap_eV": 4.66, "stable_charges": [2, 1, 0], "further_charges_may_be_stable": true, "transition_levels": [{"charges": "+2/+1", "above_valence_band_eV": 3.35, "below_conduction_band_eV": 1.31}, {"charges": "+1/0", "above_valence_band_eV": 3.38, "below_conduction_band_eV": 1.27}], "formation_energy_with_fermi_level_at_valence_band_top_eV": {"+2": -5.1, "+1": -1.75, "0": 1.63}, "formation_energy_with_fermi_level_in_mid_gap_eV": -0.44, "growth_for_these_energies": {"favours_the_defect": "most", "chemical_potentials_from_elements_at_0_K_eV": {"Ga": 0.0, "Na": -1.16}, "in_equilibrium_with": ["solid GaO from our own calculations"]}, "opposite_growth": {"chemical_potentials_from_elements_at_0_K_eV": {"Ga": -4.34, "Na": -1.7}, "in_equilibrium_with": ["O₂ gas at 1000 K and 1 bar", "solid Na₈Ga₂O₇ from the Materials Project"], "adds_to_formation_energy_eV": 3.81}, "unpaired_electrons": {"+2": 0, "+1": 1, "0": 0}, "capture_of_a_carrier": {"charge_before": 1, "captures": "hole", "zero_phonon_line_eV": 3.35, "relaxation_energy_eV": 0.76, "mean_phonon_energy_meV": 62, "huang_rhys_factor": 12.3, "classical_barrier_to_nonradiative_capture_eV": 2.22, "emission_peak_if_radiative_eV": 2.59, "emission_width_at_300_K_eV": 0.56}}, "ground_state": {"method": "r²SCAN", "program": "our DFT code", "energy_above_hull_meV_per_atom": 0, "magnetic_order": "none"}, "notes_on_the_results": {"notes": ["Aligned by the mean electrostatic potential, HSE06's valence-band top lies 0.76 eV below r²SCAN's, and its conduction-band bottom 0.34 eV above r²SCAN's, whose gap is 3.56 eV with the supercell's settings. Unless it is said below, a deep level stays put while those edges move, so its depth changes by that edge's shift.", "At a charge of +2, it has 4 O at 1.90 to 1.94 Å, where Na had 4 O at 2.28 to 2.33 Å. At a charge of +1, with one unpaired electron and 30% of the atoms' spin on one Ga, it has 4 O at 1.98 to 2.05 Å, where Na had 4 O at 2.28 to 2.33 Å. At a charge of 0, it has 4 O at 2.22 to 2.47 Å, where Na had 4 O at 2.28 to 2.33 Å.", "At a charge of +1 the defect can capture a hole from the valence-band top, which frees 3.35 eV. The atoms then move, by 1.5 amu^½ Å in mass-weighted distance, and give 0.76 eV to phonons, so the emission peaks at 2.59 eV. Of that relaxation, 0.38 eV is the correction for the cell's size, mostly for the ions' polarisation beyond it. The motion and its forces are only those within the cell. By the forces that set off that motion, the phonons' mean energy is 62 meV, and so the Huang–Rhys factor is 12. That makes the band 0.51 eV wide at half its height in the cold, and 0.56 eV at 300 K. The two states' parabolas cross 2.2 eV up, which is the classical barrier to capture without light. Any error in HSE06's gap passes into these energies. Stiff modes rule the phonons' mean energy, so the Huang–Rhys factor is a lower bound. The hole is taken from its band's edge, though by this method it first traps itself in this crystal, by 0.68 eV, which would lower the zero-phonon line by as much. In our tests in GaN, this method's emission peaks were 0.15 to 0.9 eV too low.", "No run was made at a negative charge, since the search stops where PBEsol shows no level of the defect's own for more electrons, so such a state isn't ruled out.", "O₂ is taken as no richer than at 1000 K and 1 bar, and all else is at 0 K. With the Fermi level less than 2.55 eV above the valence-band top its energy is below zero, so it would form until it had pushed the Fermi level back.", "The charge +1 is stable by only 0.02 eV, which is within this method's error, so it may not be stable at all. Only the nearest neighbours are listed, so longer bonds may be left out. HSE06 often makes so wide a gap too narrow, by a few tenths of an eV or, in the widest, by over 2 eV, so levels may lie further from one edge or both than is given, and one just inside the true gap may be missed. The edges' error also passes into the formation energies of charged states, and of those with a shallow or localised carrier."], "on_the_method": {"known_error": "This sort of defect wasn't checked systematically, but donors' levels deeper than 0.1 eV were 0.4 eV from measured ones on average, and anion vacancies' 0.6 eV; formation energies were 0.5 eV off for Schottky and Frenkel pairs, nearly all in halides, and a like calculation of neutral oxygen vacancies was 0.8 eV off."}}, "run_times": {"this_property": ["Our DFT code, r²SCAN single point (16 atoms, 48 k-points): 7 s on 4 vCPUs (AMD EPYC).", "Our DFT code, HSE06 single point with band energies (16 atoms, 36 k-points, bands at 1 k-point): 28 s on 16 vCPUs (Intel Xeon).", "Our DFT code, r²SCAN single point with band energies (16 atoms, 96 k-points, bands at 4 k-points): 17 s on 4 vCPUs (Intel Xeon 6975P-C).", "Our DFT code, r²SCAN DFPT Γ-point phonons, permittivity and Born charges with their ground state (16 atoms, 48 k-points, further k-points of its own for the field's response): 1.7 min on 4 vCPUs (Intel Xeon 6975P-C).", "pydefect, finite-size charge corrections, 10 runs: 2 to 3 s each on 4 vCPUs (Intel Xeon), summing to 21 s.", "Its runs, timed or not, include those on the perfect crystal, and any on an element, but not those behind its hull of competing phases."]}}